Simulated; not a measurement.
{"title": "First ligand exchange, on α-cristobalite SiO₂(101) with 4.9 single silanols per nm²: SiMe₃Cl binds at O–H and loses Cl as HCl", "sort": "first ligand exchange", "process": "Steps of this sort occur in an inhibitor's adsorption for area-selective deposition. These molecules and this surface are one of many combinations that were calculated for comparison, and need not be a working process.", "equation": "O–H* + SiMe₃Cl → O–SiMe₃* + HCl", "notation": "A star marks what is bound to the surface. Me is methyl.", "surface": "α-cristobalite SiO₂(101) with 4.9 single silanols per nm²", "molecules": ["SiMe₃Cl, chlorotrimethylsilane", "HCl, hydrogen chloride"], "series": [{"series": "on several surfaces: SiMe₃Cl binds at X–H and loses Cl as HCl", "what_changes": "the surface", "here": "α-cristobalite SiO₂(101) with 4.9 single silanols per nm²"}, {"series": "on α-cristobalite SiO₂(101) with 4.9 single silanols per nm²: SiMe₃L binds at O–H and loses L as HL", "what_changes": "the ligand L", "here": "Cl"}, {"series": "on α-cristobalite SiO₂(101) with 4.9 single silanols per nm²: a precursor of Si binds at O–H and loses Cl as HCl", "what_changes": "the rest of the precursor", "here": "SiMe₃Cl"}, {"series": "on α-cristobalite SiO₂(101) with 4.9 single silanols per nm²: SiMe₃Cl binds at O–H and loses L as HL", "what_changes": "which ligand L reacts", "here": "Cl"}, {"series": "on α-cristobalite SiO₂(101) with 4.9 single silanols per nm²: SiMe₃Cl binds at O–H and loses Cl as HCl, with or without a helper, whose own adsorption counts in energies from the gas", "what_changes": "the helping molecule", "here": "none"}], "method": {"slab": "The slab was cut from the bulk crystal, with two sheets of tetrahedra. Its lowest layers are held at the bulk's places, and their cut bonds are capped with H. Its top was annealed with the learned potential PET-MAD-S 1.6, and r²SCAN+rVV10 then chose among several forms. The cell has r²SCAN+rVV10's own lattice constants. For this record DFT relaxed all but the 40 held atoms of the slab's 112 (Si₃₂H₁₆O₆₄), in a periodic cell of 12.86 by 12.86 Å at 99° (1.63 nm²) that is 27.5 Å high.", "dft": "Plane-wave PAW DFT in our DFT code, with a cutoff of 540 eV (around which the plane waves fade out), the Γ point alone, Gaussian smearing of 0.01 eV and a dipole correction. Each gas is one molecule in a box, at the same cutoff. Structures were converged on r²SCAN+rVV10's own forces, to 0.03 eV/Å unless a doubt says otherwise, by our optimiser, in which a learned potential only chooses the next point. Each energy is then a single point with a search for lower electronic states, magnetic ones included. The values in HSE06-D3(BJ), rev-vdW-DF2, RPBE and ωB97M-V are such single points on r²SCAN+rVV10's structures, and not those methods' own minima or saddles. RPBE has no dispersion term, so can put a state that dispersion binds, as it does a large adsorbed molecule, far too high.", "search": "Paths were searched with the potential PET-MAD (PET-MAD-S 1.6, learned from r²SCAN without spin), with D3(BJ) added. From 4 choices of reacting atoms it relaxed 260 poses with the bonds half made, tried to climb from 38 of them to saddles, and drove the bonds from 20 other starts, and found 24 paths, repeats included. The choices were of these sorts: at an OH bonded to one Si, with that group's own hydrogen; at an OH bonded to one Si, whose proton is passed on by an OH bonded to one Si. A second learned potential made 177 further searches for saddles and relaxed 200 poses of the adsorbed gas. 9 of the lowest paths were then tried in DFT. The record gives one that runs downhill from the gas if there is one, and otherwise the lowest, preferring those without side reactions. Each saddle has a negative curvature in DFT, and was followed down on both sides. A lower path, or another reaction altogether, may exist. Any barrier between the gas and the path's start wasn't searched for in DFT.", "clusters": "A value “on a cluster” is the slab's in ωB97M-V, plus the named method's less ωB97M-V's on C3H13ClOSi2, which is cut from each structure around the reacting atoms, with H on its 3 cut bonds. A gas is its own cluster. Those runs are our DFT code's, all-electron and scalar-relativistic, with the functionals in x2c-TZVPPall with added diffuse functions, and with no counterpoise correction. CCSD(T) is on restricted Hartree–Fock orbitals, with a frozen core and frozen natural orbitals, in x2c-TZVPPall, and MP2 adds the step to x2c-QZVPPall with diffuse functions, without extrapolating. Whatever the cluster leaves out, such as most of a molecule's binding by dispersion, stays the hybrid's. As a test of the cut, the change from r²SCAN+rVV10 to ωB97M-V in the barrier differs by 0.02 eV between cluster and slab, or 2% of that value.", "zero_point_terms": "They are harmonic, from the vibrations of 17 atoms at and around the reacting bonds, with all the others held. Each is for r²SCAN+rVV10's own states, and needn't suit a method whose value is between others.", "warnings": "The optimiser's points go through the program's interface for dynamics, which can warn of a trajectory's energy whenever the search jumps to an unrelated structure. A real change of electronic state at a given structure shows against its single point, and is then listed as a doubt."}, "known_errors": ["This sort of step missed our check against measurements. Against 4 measured apparent activation energies, of silanes with silica's OH and of water with Al–CH₃, with zero-point terms added, r²SCAN+rVV10 was off by 0.27 eV on average (31% of their mean size), and too low in 2. On the same structures the error was 0.26 eV (30%) in HSE06-D3(BJ), 0.28 eV (33%) in rev-vdW-DF2, 0.48 eV (56%) in RPBE. Of 5 differences over 0.3 eV between those cases, r²SCAN+rVV10 had the right sign in 3, and was off by 0.45 eV (55%) on average. One reference was measured in supercritical CO₂, and one is our slope through two measured rates. No barrier of a metal precursor, or on a nitride, was checked. As a rough test of energies, one molecule's ligand exchanges in r²SCAN+rVV10 released this share of a whole cycle's measured heat, which includes the film's condensation: 72% for Al₂O₃.", "In 97 random steps of this kind, searched with one potential, a second search with twice the tries found a path more than 0.1 eV lower, or one with no barrier, in 16, where barriers averaged 0.9 eV. Three slower ones hadn't ended, and neither search can find a mechanism that wasn't among its routes.", "On our structures, mostly of non-metals, VASP's single points repeated 133 of r²SCAN+rVV10's barriers to 0.008 eV on average (1% of their mean size), and 159 reaction energies to 0.012 eV (1%). A finer k-mesh moved such values by under 0.01 eV on average (under 1%), and by 0.17 eV at most.", "Energies are electronic ones, extrapolated to no smearing, with no zero-point, thermal or entropy terms and no spin–orbit coupling. They hold for this slab and coverage, and the slab's size wasn't varied for this case."], "reacting_bonds": {"site_and_mechanism": "at an OH bonded to one Si, with that group's own hydrogen", "bonds_to_form": ["H102–Cl126", "Si113–O98"], "bonds_to_break": ["O98–H102", "Si113–Cl126"]}, "outcome": "One saddle was found on the path.", "values": [{"quantity": "barrier", "definition": "The energy of the saddle less that of the adsorbed complex. The path itself starts 0.13 eV above the latter, and no barrier between those two was calculated.", "eV": {"r²SCAN+rVV10": 1.03, "CCSD(T) on a cluster": 1.12, "HSE06-D3(BJ)": 1.09, "rev-vdW-DF2": 1.0, "RPBE": 1.27, "ωB97M-V": 1.05}, "agreement": "The slab's 4 methods with dispersion span 0.09 eV, or 9% of r²SCAN+rVV10's value.", "zero_point_term_to_add_eV": {"r²SCAN+rVV10": 0.01}}, {"quantity": "saddle's energy from the gas", "definition": "The energy of the saddle less that of the reactants apart. It's negative where the saddle lies below the gas's level.", "eV": {"r²SCAN+rVV10": 0.46, "CCSD(T) on a cluster": 0.56, "HSE06-D3(BJ)": 0.43, "rev-vdW-DF2": 0.48, "RPBE": 1.38, "ωB97M-V": 0.47}, "agreement": "The slab's 4 methods with dispersion agree on the sign, and span 0.05 eV, or 11% of r²SCAN+rVV10's value. RPBE, without dispersion, has the same sign as r²SCAN+rVV10.", "zero_point_term_to_add_eV": {"r²SCAN+rVV10": 0.03}}, {"quantity": "reverse barrier", "definition": "The energy of the saddle less that of the path's end.", "eV": {"r²SCAN+rVV10": 1.02, "CCSD(T) on a cluster": 1.13, "HSE06-D3(BJ)": 1.03, "rev-vdW-DF2": 0.96, "RPBE": 0.86, "ωB97M-V": 1.01}, "agreement": "The slab's 4 methods with dispersion span 0.07 eV, or 7% of r²SCAN+rVV10's value.", "zero_point_term_to_add_eV": {"r²SCAN+rVV10": 0.06}}, {"quantity": "largest rise", "definition": "Each method's own largest rise from one state to a later one, between the reactants and the products, among the states that it calculated. In r²SCAN+rVV10 it's from the adsorbed complex to the saddle.", "eV": {"r²SCAN+rVV10": 1.03, "CCSD(T) on a cluster": 1.12, "HSE06-D3(BJ)": 1.09, "rev-vdW-DF2": 1.0, "RPBE": 1.38, "ωB97M-V": 1.05}, "agreement": "The slab's 4 methods with dispersion span 0.09 eV, or 9% of r²SCAN+rVV10's value.", "zero_point_term_to_add_eV": {"r²SCAN+rVV10": 0.01}}, {"quantity": "adsorption energy", "definition": "The energy of the adsorbed complex less that of the reactants apart. It's negative where the gas binds, before it reacts. Only places near the reacting sites were searched.", "eV": {"r²SCAN+rVV10": -0.56, "CCSD(T) on a cluster": -0.57, "HSE06-D3(BJ)": -0.66, "rev-vdW-DF2": -0.51, "RPBE": 0.11, "ωB97M-V": -0.58}, "agreement": "The slab's 4 methods with dispersion agree on the sign, and span 0.15 eV, or 27% of r²SCAN+rVV10's value. RPBE, without dispersion, has the opposite sign to r²SCAN+rVV10.", "zero_point_term_to_add_eV": {"r²SCAN+rVV10": 0.02}}, {"quantity": "reaction energy", "definition": "The energy of the products apart less that of the reactants apart. It's negative where the step releases energy. The surface after was relaxed from this path's end, and may not be in its lowest form.", "eV": {"r²SCAN+rVV10": -0.24, "CCSD(T) on a cluster": -0.34, "HSE06-D3(BJ)": -0.32, "rev-vdW-DF2": -0.2, "RPBE": 0.24, "ωB97M-V": -0.29}, "agreement": "The slab's 4 methods with dispersion agree on the sign, and span 0.12 eV, or 50% of r²SCAN+rVV10's value. RPBE, without dispersion, has the opposite sign to r²SCAN+rVV10.", "zero_point_term_to_add_eV": {"r²SCAN+rVV10": -0.11}}, {"quantity": "reaction energy to the lowest product found", "definition": "The same equation's energy, to the lowest product of a separate search over sites and conformers, which a learned potential proposed and DFT relaxed. No path to that product was calculated. This case's series take this value. Its route or site, before it relaxed: at an OH bonded to one Si, with that group's own hydrogen. In it O98 is bonded to Si74 and Si113; Si113 is bonded to O98, C122, C118 and C114.", "eV": {"r²SCAN+rVV10": -0.3, "HSE06-D3(BJ)": -0.38, "rev-vdW-DF2": -0.27, "RPBE": 0.18, "ωB97M-V": -0.36}, "agreement": "The slab's 4 methods with dispersion agree on the sign, and span 0.11 eV, or 37% of r²SCAN+rVV10's value. RPBE, without dispersion, has the opposite sign to r²SCAN+rVV10."}, {"quantity": "reaction energy before anything leaves", "definition": "The energy of the path's end less that of the reactants apart.", "eV": {"r²SCAN+rVV10": -0.56, "CCSD(T) on a cluster": -0.57, "HSE06-D3(BJ)": -0.6, "rev-vdW-DF2": -0.48, "RPBE": 0.52, "ωB97M-V": -0.54}, "agreement": "The slab's 4 methods with dispersion agree on the sign, and span 0.12 eV, or 21% of r²SCAN+rVV10's value. RPBE, without dispersion, has the opposite sign to r²SCAN+rVV10.", "zero_point_term_to_add_eV": {"r²SCAN+rVV10": -0.03}}, {"quantity": "desorption energy of what leaves", "definition": "The energy of the products apart less that of the path's end. It includes the surface's relaxation afterwards, and no barrier to it was searched for.", "eV": {"r²SCAN+rVV10": 0.32, "CCSD(T) on a cluster": 0.23, "HSE06-D3(BJ)": 0.28, "rev-vdW-DF2": 0.28, "RPBE": -0.29, "ωB97M-V": 0.24}, "agreement": "The slab's 4 methods with dispersion agree on the sign, and span 0.08 eV, or 25% of r²SCAN+rVV10's value. RPBE, without dispersion, has the opposite sign to r²SCAN+rVV10.", "zero_point_term_to_add_eV": {"r²SCAN+rVV10": -0.07}}], "rate_constants": {"about": "log₁₀ of rates in s⁻¹ over one saddle at one site, by harmonic transition-state theory. Each takes its method's energies, and r²SCAN+rVV10's quantum vibrations of the atoms that the zero-point terms cover, with those under 50 cm⁻¹ raised to that. The spread is that of the methods with dispersion. It isn't the whole error, since tunnelling, other paths, anharmonic motion and the other atoms' entropy are left out. None is given where a barrier is too low for the theory, or from a molecule that the method binds by under 3kT. They haven't been checked against measurements, and aren't rates of growth or etching.", "tables": [{"of": "From the gas over the saddle. It's for a free site and an ideal gas at 1 Torr, and holds while adsorbed molecules mostly desorb again. None is given where they would mostly fill the site.", "rates": [{"celsius": 100, "log10_per_second": {"r²SCAN+rVV10": -7.0, "CCSD(T) on a cluster": -8.2, "HSE06-D3(BJ)": -6.5, "rev-vdW-DF2": -7.2, "RPBE": -19.3, "ωB97M-V": -7.1}, "spread_in_decades": 1.7}, {"celsius": 200, "log10_per_second": {"r²SCAN+rVV10": -5.5, "CCSD(T) on a cluster": -6.5, "HSE06-D3(BJ)": -5.1, "rev-vdW-DF2": -5.7, "RPBE": -15.2, "ωB97M-V": -5.6}, "spread_in_decades": 1.4}, {"celsius": 300, "log10_per_second": {"r²SCAN+rVV10": -4.4, "CCSD(T) on a cluster": -5.3, "HSE06-D3(BJ)": -4.1, "rev-vdW-DF2": -4.6, "RPBE": -12.5, "ωB97M-V": -4.5}, "spread_in_decades": 1.2}, {"celsius": 400, "log10_per_second": {"r²SCAN+rVV10": -3.7, "CCSD(T) on a cluster": -4.4, "HSE06-D3(BJ)": -3.4, "rev-vdW-DF2": -3.9, "RPBE": -10.6, "ωB97M-V": -3.8}, "spread_in_decades": 1.0}]}, {"of": "From the adsorbed complex over the saddle. The molecule can desorb instead, so this doesn't rank gases by how readily they react.", "rates": [{"celsius": 100, "log10_per_second": {"r²SCAN+rVV10": -2.3, "CCSD(T) on a cluster": -3.6, "HSE06-D3(BJ)": -3.1, "rev-vdW-DF2": -1.9, "RPBE": null, "ωB97M-V": -2.6}, "spread_in_decades": 1.7}, {"celsius": 200, "log10_per_second": {"r²SCAN+rVV10": 0.6, "CCSD(T) on a cluster": -0.4, "HSE06-D3(BJ)": 0.0, "rev-vdW-DF2": 1.0, "RPBE": null, "ωB97M-V": 0.4}, "spread_in_decades": 1.4}, {"celsius": 300, "log10_per_second": {"r²SCAN+rVV10": 2.5, "CCSD(T) on a cluster": 1.7, "HSE06-D3(BJ)": 2.0, "rev-vdW-DF2": 2.8, "RPBE": null, "ωB97M-V": 2.3}, "spread_in_decades": 1.1}, {"celsius": 400, "log10_per_second": {"r²SCAN+rVV10": 3.9, "CCSD(T) on a cluster": 3.2, "HSE06-D3(BJ)": 3.4, "rev-vdW-DF2": 4.1, "RPBE": null, "ωB97M-V": 3.7}, "spread_in_decades": 0.9}]}, {"of": "Backwards from the path's end over the saddle. The molecule can desorb instead, so this doesn't rank gases by how readily they react.", "rates": [{"celsius": 100, "log10_per_second": {"r²SCAN+rVV10": -2.4, "CCSD(T) on a cluster": -3.8, "HSE06-D3(BJ)": -2.4, "rev-vdW-DF2": -1.5, "RPBE": null, "ωB97M-V": -2.2}, "spread_in_decades": 2.3}, {"celsius": 200, "log10_per_second": {"r²SCAN+rVV10": 0.8, "CCSD(T) on a cluster": -0.4, "HSE06-D3(BJ)": 0.7, "rev-vdW-DF2": 1.5, "RPBE": null, "ωB97M-V": 0.9}, "spread_in_decades": 1.9}, {"celsius": 300, "log10_per_second": {"r²SCAN+rVV10": 2.8, "CCSD(T) on a cluster": 1.9, "HSE06-D3(BJ)": 2.8, "rev-vdW-DF2": 3.4, "RPBE": null, "ωB97M-V": 2.9}, "spread_in_decades": 1.5}, {"celsius": 400, "log10_per_second": {"r²SCAN+rVV10": 4.2, "CCSD(T) on a cluster": null, "HSE06-D3(BJ)": 4.2, "rev-vdW-DF2": 4.7, "RPBE": null, "ωB97M-V": null}}]}]}, "states": {"about": "All of these are r²SCAN+rVV10's, unless a key names another method. An atom's number is its place in the cell, and a bonded neighbour is any atom within about 1.3 times the sum of the covalent radii, which at a saddle can be a mere contact. Energies count from the surface before the step, with any arriving gas far away. An imaginary wavenumber is from DFT's curvature along a direction that the optimiser's model gave, so its size is a lower limit. Stiff vibrations are the harmonic ones above 1300 cm⁻¹, of the atoms around the reacting bonds alone. A slab's gap and edges are those of the whole thin slab at its k-points, surface states and underside included, so they aren't the material's own. Where a molecule has no bound empty level, its LUMO is a state of its box. The dipole is the whole cell's, and is positive where its positive end is on top.", "in_order": [{"state": "the surface before the step", "is": "a minimum", "lengths_Å": {"O98–H102": 0.97}, "stiff_vibrations_per_cm": [3731], "bonded_neighbours_Å": {"O98": "H102 0.97, Si74 1.63", "H102": "O98 0.97"}, "bader_charges_e": {"O98": -1.46, "H102": 0.62}, "gap_eV": {"r²SCAN+rVV10": 6.72, "HSE06-D3(BJ)": 7.77}, "band_edges_from_the_vacuum_eV": {"r²SCAN+rVV10": {"highest_filled": -8.31, "lowest_empty": -1.59}, "HSE06-D3(BJ)": {"highest_filled": -9.17, "lowest_empty": -1.4}}, "dipole_e_Å": -0.08}, {"state": "the arriving gas", "is": "a molecule of SiC₃H₉Cl", "lengths_Å": {"Si113–Cl126": 2.08}, "bonded_neighbours_Å": {"Si113": "C122 1.86, C118 1.86, C114 1.86, Cl126 2.08", "Cl126": "Si113 2.08"}, "bader_charges_e": {"Si113": 2.96, "Cl126": -0.81}, "homo_lumo_gap_eV": {"r²SCAN+rVV10": 7.09, "HSE06-D3(BJ)": 7.36}}, {"state": "the adsorbed complex", "is": "a minimum off the path, the lowest that was found with the gas whole, which may lie at another site", "energy_eV": -0.56, "lengths_Å": {"Si113–Cl126": 2.13, "Cl126–H102": 2.29, "Cl126–H101": 2.39}, "bonded_neighbours_Å": {"H101": "O97 0.97", "H102": "O98 0.97", "Si113": "C114 1.85, C118 1.85, C122 1.86, Cl126 2.13", "Cl126": "Si113 2.13"}, "bader_charges_e": {"H101": 0.62, "H102": 0.62, "Si113": 2.94, "Cl126": -0.79, "sum over the atoms from the gas": 0.05}, "gap_eV": {"r²SCAN+rVV10": 6.49, "HSE06-D3(BJ)": 7.25}, "dipole_e_Å": 0.33}, {"state": "the path's start", "is": "a minimum", "energy_eV": -0.44, "lengths_Å": {"H102–Cl126": 2.63, "Si113–O98": 3.49, "O98–H102": 0.96, "Si113–Cl126": 2.14}}, {"state": "the saddle", "is": "a saddle", "energy_eV": 0.46, "lengths_Å": {"H102–Cl126": 2.04, "Si113–O98": 2.15, "O98–H102": 0.98, "Si113–Cl126": 2.54}, "angles_deg": {"O98–H102–Cl126": 125, "Si113–Cl126–H102": 65, "H102–O98–Si113": 99, "Cl126–Si113–O98": 71}, "imaginary_wavenumber_per_cm": 147, "bonded_neighbours_Å": {"O98": "H102 0.98, Si74 1.66, Si113 2.15", "H102": "O98 0.98", "Si113": "C118 1.85, C114 1.87, C122 1.87, O98 2.15, Cl126 2.54", "Cl126": "Si113 2.54"}, "bader_charges_e": {"O98": -1.5, "H102": 0.63, "Si113": 2.88, "Cl126": -0.72}, "gap_eV": {"r²SCAN+rVV10": 5.72, "HSE06-D3(BJ)": 6.51}, "dipole_e_Å": -0.02}, {"state": "the path's end", "is": "a minimum", "energy_eV": -0.56, "lengths_Å": {"H102–Cl126": 1.34, "Si113–O98": 1.71, "O98–H102": 1.71, "Si113–Cl126": 3.64}, "bonded_neighbours_Å": {"O98": "Si74 1.64, Si113 1.71", "H102": "Cl126 1.34", "Si113": "O98 1.71, C114 1.85, C118 1.86, C122 1.86", "Cl126": "H102 1.34"}, "bader_charges_e": {"O98": -1.66, "H102": 0.41, "Si113": 3.03, "Cl126": -0.42}, "gap_eV": {"r²SCAN+rVV10": 6.3, "HSE06-D3(BJ)": 7.14}, "dipole_e_Å": 0.19}, {"state": "the surface after the step", "is": "a minimum", "lengths_Å": {"Si113–O98": 1.67}, "bonded_neighbours_Å": {"O98": "Si74 1.61, Si113 1.67", "Si113": "O98 1.67, C114 1.86, C122 1.86, C118 1.86"}, "bader_charges_e": {"O98": -1.69, "Si113": 3.05}, "gap_eV": {"r²SCAN+rVV10": 6.05, "HSE06-D3(BJ)": 6.87}, "band_edges_from_the_vacuum_eV": {"r²SCAN+rVV10": {"highest_filled": -7.32, "lowest_empty": -1.27}, "HSE06-D3(BJ)": {"highest_filled": -7.99, "lowest_empty": -1.13}}, "dipole_e_Å": 0.21}, {"state": "the leaving gas", "is": "a molecule of HCl", "lengths_Å": {"H102–Cl126": 1.28}, "stiff_vibrations_per_cm": [2971], "bonded_neighbours_Å": {"H102": "Cl126 1.28", "Cl126": "H102 1.28"}, "bader_charges_e": {"H102": 0.29, "Cl126": -0.29}, "homo_lumo_gap_eV": {"r²SCAN+rVV10": 7.77, "HSE06-D3(BJ)": 8.29}}]}, "structures": {"about": "Positions in Å of the reacting groups and the atoms that hold them, with the vacuum along +z. The slab is periodic in its plane, so two bonded atoms may be printed a cell apart. The minima and saddles are r²SCAN+rVV10's.", "the path's start": "Si74 1.23 10.58 12.35; O98 1.33 11.20 13.84; H102 2.20 11.47 14.16; Si113 1.21 12.00 17.23; C114 1.54 10.18 17.06; H115 1.46 9.86 16.02; H116 2.53 9.92 17.44; H117 0.80 9.62 17.64; C118 -0.37 12.55 16.43; H119 -1.22 12.05 16.90; H120 -0.51 13.62 16.52; H121 -0.37 12.28 15.37; C122 1.35 12.58 18.99; H123 2.31 12.31 19.42; H124 1.23 13.66 19.06; H125 0.56 12.11 19.60; Cl126 2.79 13.00 16.21", "the saddle": "Si74 1.21 10.55 12.33; O98 1.32 11.19 13.86; H102 1.97 11.91 14.02; Si113 0.72 10.83 15.89; C114 0.31 9.12 15.27; H115 -0.31 9.12 14.37; H116 1.21 8.53 15.06; H117 -0.24 8.59 16.05; C118 -0.74 11.97 15.87; H119 -1.54 11.50 16.45; H120 -0.52 12.94 16.30; H121 -1.13 12.11 14.86; C122 1.37 10.50 17.61; H123 2.35 10.02 17.58; H124 1.46 11.41 18.20; H125 0.69 9.81 18.11; Cl126 2.51 12.62 15.85", "the path's end": "Si74 1.20 10.52 12.51; O98 1.19 10.95 14.09; H102 2.18 12.11 14.86; Si113 0.31 10.34 15.42; C114 -0.49 8.72 15.00; H115 -1.05 8.72 14.07; H116 0.26 7.92 14.96; H117 -1.19 8.47 15.80; C118 -0.94 11.65 15.83; H119 -1.48 11.39 16.75; H120 -0.46 12.62 15.99; H121 -1.68 11.76 15.04; C122 1.51 10.04 16.81; H123 2.39 9.51 16.45; H124 1.84 10.94 17.32; H125 1.03 9.39 17.55; Cl126 2.80 12.98 15.66"}, "run_times": ["search for the step's paths with the learned potential PET-MAD and D3(BJ) (126 atoms): 4,428 s on 16 vCPUs (Intel Xeon).", "first guesses at the step's saddles with the learned potential PET-MAD and D3(BJ) (126 atoms): 385 s on 16 vCPUs (AMD EPYC).", "searches for saddles and their ends with a learned potential, and not DFT, 3 runs (126 atoms): 38 to 390 s each on one shared H100.", "turning groups about their bonds, with no energies: 2 s on 4 vCPUs (AMD EPYC).", "relaxations with a learned potential, and not DFT, 2 runs (124 to 126 atoms): 39 to 43 s each on one shared H100.", "checks of the proposed structures with the learned potential PET-MAD and D3(BJ), 2 runs (126 atoms): 30 to 320 s each on 8 vCPUs (Intel Xeon).", "r²SCAN+rVV10 relaxation in our DFT code, with the learned potential PET-MAD choosing the steps, 10 runs (112 to 126 atoms): 40 to 210 s each on 16 vCPUs (AMD EPYC, Intel Xeon).", "r²SCAN+rVV10 single point in our DFT code, with a search for lower electronic states, 13 runs (112 to 126 atoms): 43 to 112 s each on 16 vCPUs (AMD EPYC, Intel Xeon).", "r²SCAN+rVV10 relaxation of a molecule in our DFT code, with the learned potential PET-MAD choosing the steps, 2 runs (2 to 14 atoms): 17 to 19 s each on 8 vCPUs (AMD EPYC).", "r²SCAN+rVV10 single point of a molecule in our DFT code, with a search for lower electronic states, 2 runs (2 to 14 atoms): 18 to 23 s each on 8 vCPUs (AMD EPYC).", "r²SCAN+rVV10 search for saddles and their ends in our DFT code, with the learned potential PET-MAD choosing the steps (126 atoms): 1,229 s on 16 vCPUs (AMD EPYC).", "search for the lowest product with the learned potential PET-MAD and D3(BJ) (126 atoms): 489 s on 16 vCPUs (Intel Xeon).", "rev-vdW-DF2 single point in our DFT code, with a search for lower electronic states, 2 runs (112 to 124 atoms): 34 to 51 s each on 16 vCPUs (AMD EPYC).", "RPBE single point in our DFT code, with a search for lower electronic states, 2 runs (112 to 124 atoms): 29 to 43 s each on 16 vCPUs (AMD EPYC, Intel Xeon).", "HSE06-D3(BJ) single point in our DFT code, with a search for lower electronic states, 2 runs (112 to 124 atoms): 18 to 26 s each on one H200.", "ωB97M-V single point in our DFT code, with a search for lower electronic states, 2 runs (112 to 124 atoms): 29 to 32 s each on one H200.", "rev-vdW-DF2 single point of a molecule in our DFT code, with a search for lower electronic states, 2 runs (2 to 14 atoms): 15 to 24 s each on 8 vCPUs (AMD EPYC).", "RPBE single point of a molecule in our DFT code, with a search for lower electronic states, 2 runs (2 to 14 atoms): 10 to 12 s each on 8 vCPUs (AMD EPYC).", "HSE06-D3(BJ) single point of a molecule in our DFT code, with a search for lower electronic states, 2 runs (2 to 14 atoms): 15 to 30 s each on 8 vCPUs (AMD EPYC).", "ωB97M-V single point of a molecule in our DFT code, with a search for lower electronic states, 2 runs (2 to 14 atoms): 40 to 75 s each on 8 vCPUs (AMD EPYC).", "rev-vdW-DF2 single points on 4 structures in our DFT code, with a search for lower electronic states (126 atoms): 239 s on 16 vCPUs (Intel Xeon).", "RPBE single points on 4 structures in our DFT code, with a search for lower electronic states (126 atoms): 158 s on 16 vCPUs (AMD EPYC).", "HSE06-D3(BJ) single points on 4 structures in our DFT code, with a search for lower electronic states (126 atoms): 60 s on one H200.", "ωB97M-V single points on 4 structures in our DFT code, with a search for lower electronic states (126 atoms): 102 s on one H200.", "r²SCAN+rVV10 force constants by finite differences in our DFT code, 5 runs (112 to 126 atoms): 118 to 1,259 s each on 16 vCPUs (AMD EPYC).", "r²SCAN+rVV10 force constants by finite differences in our DFT code, 2 runs (2 to 14 atoms): 34 to 308 s each on 8 vCPUs (AMD EPYC).", "single points of a molecule or a capped cluster in HSE06-D3(BJ), ωB97M-V, r²SCAN+rVV10, in a triple-zeta basis, in our DFT code, 7 runs (2 to 20 atoms): 4 to 16 s each on 8 vCPUs (AMD EPYC).", "CCSD(T) of a molecule or a capped cluster in a triple-zeta basis, with MP2 in a quadruple-zeta one, in our DFT code, 3 runs (2 to 14 atoms): 5 to 58 s each on 8 vCPUs (AMD EPYC).", "CCSD(T) of a molecule or a capped cluster in a triple-zeta basis, with MP2 in a quadruple-zeta one, in our DFT code, 4 runs (18 to 20 atoms): 54 to 96 s each on 16 vCPUs (Intel Xeon)."]}